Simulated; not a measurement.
{"formula": "In12Sn6Bi", "space_group": "R-3m", "property": "plasma frequency and Fermi velocity", "method": {"name": "r²SCAN", "program": "The DFT code and BoltzTraP2 26.3.1", "known_error": "In our tests on 28 metals, its plasma frequencies missed the measured ones by 13% in the median and were mostly too high, most of all in the magnets Fe and FeSn, at 1.7 and 2.6 times the measured."}, "notes": ["BoltzTraP2 interpolated the bands from 7106 irreducible k-points. The sums over the Fermi surface are at 300 K, without spin–orbit coupling. The plasma frequency is Drude's, unscreened. All electrons are taken to have one mean free path λ, which isn't calculated. Correlations that make electrons heavier are left out.", "The remaining notes are on the crystal's structure and ground state.", "r²SCAN puts grey tin, the reference for Sn, about 0.1 eV per atom too far below white tin, the metal (against the real difference in Mehl et al., arXiv:2010.07168). So a metal's formation energy can be about 0.1 eV too high for each Sn atom, as our fit to measured intermetallics also finds, with a wide scatter. That changes its energy above the hull only where elemental Sn is a competing phase."], "structure": {"cell": {"a": 14.432, "c": 9.176}, "sites": [["In", "18f", 0.3806, 0, 0], ["In", "18h", 0.0853, 0.9147, 0.7512], ["Sn", "18h", 0.1303, 0.8697, 0.0727], ["Bi", "3b", 0, 0, 0.5]], "relaxed_in": "r²SCAN", "starting_structure": "a calculated one from the Alexandria database"}, "values": {"plasma_frequency_eV": 4.3, "rms_fermi_velocity_1e5_m_per_s": 7.04, "resistivity_times_mean_free_path_1e-16_ohm_m2": 20.3, "lowest_plasma_frequency_eV": 4.19, "highest_plasma_frequency_eV": 4.51, "resistivity_times_mean_free_path_along_best_axis_1e-16_ohm_m2": 19.2, "resistivity_times_mean_free_path_along_worst_axis_1e-16_ohm_m2": 20.9}, "ground_state": {"method": "r²SCAN", "program": "dft", "energy_above_hull_meV_per_atom": 94, "magnetic_order": "none"}, "notes_on_the_results": {"notes": ["The plasma frequency is 4.19 eV in the ab plane and 4.51 along c, with a root mean square of 4.30. On their own k-mesh, these sums have 0.41 states per eV and atom at the Fermi level.", "The resistivity times λ is 20.9 × 10⁻¹⁶ Ω m² in the ab plane and 19.2 along c, with a harmonic mean of 20.3."]}, "run_times": {"this_property": ["r²SCAN single point with band energies, 18 runs (19 atoms, 5×5×5 k-mesh): from 21 s (bands at 26 k-points) to 7.8 min (bands at 1,421 k-points) on 16 vCPUs, summing to 50 min.", "BoltzTraP2, band interpolation and Boltzmann transport, 6 runs (19 atoms, 9 bands): from 3 s (26 irreducible k-points) to 45 s (2,496 irreducible k-points) on 4 vCPUs (AMD EPYC), summing to 76 s.", "BoltzTraP2, band interpolation and Boltzmann transport (19 atoms, 9 bands, 7,106 irreducible k-points): 3.3 min on 32 vCPUs (AMD EPYC).", "Together these used 15 vCPU-hours."]}}